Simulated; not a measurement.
{"formula": "C15H10ClNO", "space_group": "P-1", "property": "effective masses", "method": {"name": "r²SCAN+rVV10 without spin–orbit coupling or phonons, as the bare bands' conductivity masses, averaged over each edge's carriers at 300 K", "program": "The DFT code and BoltzTraP2 26.3.1"}, "notes": ["A carrier's mass is the harmonic mean over directions.", "The distance to the next band is the least at one k-point, among the states within 0.1 eV of the edge.", "Values are capped at 50 mₑ. A heavier mass is only rough, and the interpolation's noise can make it far too light.", "Coordinates of k are in the reciprocal axes of the conventional cell.", "The remaining notes are on the crystal's structure and ground state.", "In a crystal of molecules, the gap in r²SCAN+rVV10 was typically 35 to 45% narrower than by G₀W₀ in our tests."], "structure": {"cell": {"a": 5.669, "b": 7.025, "c": 14.404, "alpha": 79.02, "beta": 82.17, "gamma": 89.86}, "sites": [["C", "2i", 0.0145, 0.0031, 0.3107], ["C", "2i", 0.0342, 0.9005, 0.8539], ["C", "2i", 0.1031, 0.0973, 0.2191], ["C", "2i", 0.1775, 0.6009, 0.2027], ["C", "2i", 0.1841, 0.5164, 0.2978], ["C", "2i", 0.1995, 0.2595, 0.4957], ["C", "2i", 0.2108, 0.0877, 0.6706], ["C", "2i", 0.2577, 0.9908, 0.8373], ["C", "2i", 0.3034, 0.1834, 0.5742], ["C", "2i", 0.3452, 0.0844, 0.7454], ["C", "2i", 0.3726, 0.5902, 0.1341], ["C", "2i", 0.3882, 0.4221, 0.3252], ["C", "2i", 0.3946, 0.3291, 0.4247], ["C", "2i", 0.4156, 0.5869, 0.7439], ["C", "2i", 0.4244, 0.5044, 0.8389], ["H", "2i", 0.0122, 0.2663, 0.4888], ["H", "2i", 0.0189, 0.6746, 0.1824], ["H", "2i", 0.0306, 0.5231, 0.351], ["H", "2i", 0.1199, 0.0021, 0.3682], ["H", "2i", 0.2755, 0.1708, 0.2045], ["H", "2i", 0.2589, 0.6624, 0.7229], ["H", "2i", 0.2729, 0.5165, 0.892], ["H", "2i", 0.3614, 0.9885, 0.8953], ["H", "2i", 0.3654, 0.6538, 0.0598], ["H", "2i", 0.5181, 0.1572, 0.7318], ["O", "2i", 0.4573, 0.7942, 0.4472], ["N", "2i", 0.4, 0.7022, 0.5422], ["Cl", "2i", 0.0774, 0.2209, 0.032]], "relaxed_in": "r²SCAN+rVV10", "starting_structure": "a measured one from the Crystallography Open Database"}, "values": {"electron_mass_mₑ": 5.8, "electron_masses_by_direction_mₑ": {"at 16° from [11−1]": 3.3, "at 26° from [101]": 6.9, "at 22° from b": 14}, "electron_density_of_states_mass_mₑ": 6.5, "effective_density_of_conduction_states_at_300_K_per_cm3": 4.2e+20, "conduction_bottom_at": "zone-boundary point k = (0.5, −0.5, 0)", "distance_to_the_next_conduction_band_eV": 0.02, "hole_mass_mₑ": 4.5, "hole_masses_by_direction_mₑ": {"at 8° from [11−1]": 1.7, "at 25° from b": 18, "at 13° from a": "over 50"}, "hole_density_of_states_mass_mₑ": 7.4, "effective_density_of_valence_states_at_300_K_per_cm3": 5.1e+20, "valence_top_at": "zone-boundary point k = (0.5, −0.5, 0)", "distance_to_the_next_valence_band_eV": 0.07}, "ground_state": {"method": "r²SCAN+rVV10", "program": "dft", "energy_above_hull_meV_per_atom": 298, "magnetic_order": "none"}, "notes_on_the_results": {"notes": ["Holes, whose edge lies at the zone-boundary point k = (0.5, −0.5, 0): 1.66 mₑ at 8° from [11−1], 18.2 at 25° from b and 140 at 13° from a, with a harmonic mean of 4.52. Their density-of-states mass, with all bands and valleys, is 7.40 mₑ. At the edge's own wavevector, the next band lies 0.19 eV lower. Among the states within 0.1 eV of the edge, that vertical distance falls to about 0.07 eV."], "on_the_method": {"known_error": "We have no test on crystals of molecules or on bands as narrow as its electrons' and holes', whose masses depend strongly on the functional, and whose real carriers often hop as small polarons."}}, "run_times": {"this_property": ["r²SCAN+rVV10 single point with band energies, 6 runs (56 atoms, 24 k-points): from 9 s (bands at 1 k-point) to 91 s (bands at 320 k-points) on 16 vCPUs, summing to 4.9 min.", "BoltzTraP2, band interpolation and Boltzmann transport (56 atoms, 6 bands, 573 irreducible k-points): 6 s on 4 vCPUs (AMD EPYC).", "Together these used 79 vCPU-minutes."]}}